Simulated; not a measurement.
{"series": "Permittivity and gap: a (001) superlattice of perovskite SrTiO₃ and SrHfO₃, stress-free", "what_changes": "the number of planes of each", "about": "These values are gathered from the members' own records, and the series may have further members that aren't given here. A pair of members is compared in the methods that have both. The methods disagree on it if two put it in opposite orders, each by more than any stated margin, and it's otherwise too close to tell if one is within that margin. Signs are counted likewise. A percentage is null where the mean size is within the margin. Agreement between methods doesn't show that they're right.", "quantities": [{"quantity": "1000 over the mean static permittivity", "methods_and_checks": [{"for": ["SrTiO₃ alone"], "about": "DFT in VASP at 0 K, in small ordered cells, from structures that the learned potential PET-MAD proposed. Each functional has its own relaxations. A ferroelectric cell's permittivity is that of one frozen domain. So a dopant or strain that makes it more polar can lower it here, and yet raise it at room temperature, by bringing the Curie point nearer. No such permittivity has a check against measurements. Of the checks against measurements that bear on such cells, r²SCAN+rVV10 passed 2 and missed 2, as the members' records say. Undoped SrTiO₃ is slightly ferroelectric here in r²SCAN+rVV10 and PBEsol, but not in the LDA, so a change that undoes this can raise its permittivity. The real crystal isn't polar even when cold, because of its ions' quantum motion, which is left out here."}, {"for": ["3 and 1", "1 and 1", "2 and 2"], "about": "DFT in VASP at 0 K, in small ordered cells, from structures that the learned potential PET-MAD proposed. Each functional has its own relaxations. A ferroelectric cell's permittivity is that of one frozen domain. So a dopant or strain that makes it more polar can lower it here, and yet raise it at room temperature, by bringing the Curie point nearer. No such permittivity has a check against measurements. Of the checks against measurements that bear on such cells, r²SCAN+rVV10 passed 2 and missed 2, as the members' records say. None was of a superlattice. Undoped SrTiO₃ is slightly ferroelectric here in r²SCAN+rVV10 and PBEsol, but not in the LDA, so a change that undoes this can raise its permittivity. The real crystal isn't polar even when cold, because of its ions' quantum motion, which is left out here."}, {"for": ["1 and 3"], "about": "DFT in VASP at 0 K, in small ordered cells, from structures that the learned potential PET-MAD proposed. Each functional has its own relaxations. A ferroelectric cell's permittivity is that of one frozen domain. So a dopant or strain that makes it more polar can lower it here, and yet raise it at room temperature, by bringing the Curie point nearer. No such permittivity has a check against measurements. Of the checks against measurements that bear on such cells, r²SCAN+rVV10 passed 2 and missed none, as the members' records say. None was of a superlattice. Undoped SrTiO₃ is slightly ferroelectric here in r²SCAN+rVV10 and PBEsol, but not in the LDA, so a change that undoes this can raise its permittivity. The real crystal isn't polar even when cold, because of its ions' quantum motion, which is left out here."}], "members": [{"member": "SrTiO₃ alone", "note": "By formal charges, its ions' shifts give a polarisation in µC/cm² of 8.6 in r²SCAN+rVV10, 13.5 in PBEsol and 0 in the LDA. Its own record lists a doubt.", "r²SCAN+rVV10": 1.5, "PBEsol": 3.1, "LDA": 1.5}, {"member": "3 and 1", "note": "By formal charges, its ions' shifts give a polarisation in µC/cm² of 13 in r²SCAN+rVV10, 15.6 in PBEsol and 3.4 in the LDA. Its own record lists a doubt.", "r²SCAN+rVV10": 9.7, "PBEsol": 10.7, "LDA": 5.6}, {"member": "1 and 1", "note": "By formal charges, its ions' shifts give a polarisation in µC/cm² of 12.3 in r²SCAN+rVV10, 14.9 in PBEsol and 11.6 in the LDA. In the LDA a direction is too flat to resolve, so the value may be as low as 0. Its own record lists a doubt.", "r²SCAN+rVV10": 19.9, "PBEsol": 20.3, "LDA": 15.9}, {"member": "2 and 2", "note": "By formal charges, its ions' shifts give a polarisation in µC/cm² of 12.5 in r²SCAN+rVV10, 13.7 in PBEsol and 11.7 in the LDA. Its own record lists a doubt.", "r²SCAN+rVV10": 27.0, "PBEsol": 25.7, "LDA": 25.0}, {"member": "1 and 3", "note": "By formal charges, its ions' shifts give a polarisation in µC/cm² of 7.1 in r²SCAN+rVV10, 7.5 in PBEsol and 6.8 in the LDA. Its own record lists a doubt.", "r²SCAN+rVV10": 32.2, "PBEsol": 28.6, "LDA": 29.7}], "agreement": {"margin": 0.4, "all methods": {"on_each_member's_sign": {"agree": 5, "disagree": 0}, "on_each_pair's_order": {"agree": 10, "disagree": 0}}, "PBEsol against r²SCAN+rVV10": {"on_each_member's_sign": {"agree": 5, "disagree": 0}, "on_each_pair's_order": {"agree": 10, "disagree": 0}, "mean_difference": -0.38, "mean_absolute_difference_as_percent_of_the_mean_size": 8.7, "mean_absolute_difference_in_changes_between_members_as_percent_of_their_mean_size": 16.1}, "LDA against r²SCAN+rVV10": {"on_each_member's_sign": {"agree": 5, "disagree": 0}, "on_each_pair's_order": {"agree": 10, "disagree": 0}, "mean_difference": -2.52, "mean_absolute_difference_as_percent_of_the_mean_size": 14.0, "mean_absolute_difference_in_changes_between_members_as_percent_of_their_mean_size": 13.0}}}, {"quantity": "the gap, in eV", "methods_and_checks": [{"for": ["SrTiO₃ alone"], "about": "DFT in VASP at 0 K, in small ordered cells, from structures that the learned potential PET-MAD proposed. Each functional has its own relaxations, but for the hybrids and any G₀W₀, which are on the r²SCAN+rVV10 structures. Of the checks against measurements that bear on such cells, HSE06 passed 1 and missed none, as the members' records say."}, {"for": ["3 and 1", "1 and 1", "2 and 2", "1 and 3"], "about": "DFT in VASP at 0 K, in small ordered cells, from structures that the learned potential PET-MAD proposed. Each functional has its own relaxations, but for the hybrids and any G₀W₀, which are on the r²SCAN+rVV10 structures. Of the checks against measurements that bear on such cells, HSE06 passed 1 and missed none, as the members' records say. None was of a superlattice."}], "members": [{"member": "SrTiO₃ alone", "note": "Its own record lists a doubt.", "r²SCAN+rVV10": 2.38, "PBEsol": 2.12, "LDA": 1.98, "HSE06": 3.49, "dielectric-dependent hybrid": 3.42}, {"member": "3 and 1", "note": "Its own record lists a doubt.", "r²SCAN+rVV10": 2.62, "PBEsol": 2.32, "LDA": 2.04, "HSE06": 3.74, "dielectric-dependent hybrid": 3.83}, {"member": "1 and 1", "note": "Its own record lists a doubt.", "r²SCAN+rVV10": 2.88, "PBEsol": 2.59, "LDA": 2.32, "HSE06": 4.02, "dielectric-dependent hybrid": 4.27}, {"member": "2 and 2", "note": "Its own record lists a doubt.", "r²SCAN+rVV10": 3.04, "PBEsol": 2.72, "LDA": 2.57, "HSE06": 4.2, "dielectric-dependent hybrid": 4.48}, {"member": "1 and 3", "note": "Its own record lists a doubt.", "r²SCAN+rVV10": 3.29, "PBEsol": 2.95, "LDA": 2.83, "HSE06": 4.46, "dielectric-dependent hybrid": 4.87}], "agreement": {"margin": 0.02, "all methods": {"on_each_member's_sign": {"agree": 5, "disagree": 0}, "on_each_pair's_order": {"agree": 10, "disagree": 0}}, "PBEsol against r²SCAN+rVV10": {"on_each_member's_sign": {"agree": 5, "disagree": 0}, "on_each_pair's_order": {"agree": 10, "disagree": 0}, "mean_difference": -0.302, "mean_absolute_difference_as_percent_of_the_mean_size": 10.6, "mean_absolute_difference_in_changes_between_members_as_percent_of_their_mean_size": 8.5}, "LDA against r²SCAN+rVV10": {"on_each_member's_sign": {"agree": 5, "disagree": 0}, "on_each_pair's_order": {"agree": 10, "disagree": 0}, "mean_difference": -0.494, "mean_absolute_difference_as_percent_of_the_mean_size": 17.4, "mean_absolute_difference_in_changes_between_members_as_percent_of_their_mean_size": 20.5}, "HSE06 against r²SCAN+rVV10": {"on_each_member's_sign": {"agree": 5, "disagree": 0}, "on_each_pair's_order": {"agree": 10, "disagree": 0}, "mean_difference": 1.14, "mean_absolute_difference_as_percent_of_the_mean_size": 40.1, "mean_absolute_difference_in_changes_between_members_as_percent_of_their_mean_size": 7.1}, "dielectric-dependent hybrid against r²SCAN+rVV10": {"on_each_member's_sign": {"agree": 5, "disagree": 0}, "on_each_pair's_order": {"agree": 10, "disagree": 0}, "mean_difference": 1.33, "mean_absolute_difference_as_percent_of_the_mean_size": 46.9, "mean_absolute_difference_in_changes_between_members_as_percent_of_their_mean_size": 58.5}}}, {"quantity": "1000 over the static permittivity normal to the layers", "methods_and_checks": [{"for": ["3 and 1", "1 and 1", "2 and 2"], "about": "DFT in VASP at 0 K, in small ordered cells, from structures that the learned potential PET-MAD proposed. Each functional has its own relaxations. A ferroelectric cell's permittivity is that of one frozen domain. So a dopant or strain that makes it more polar can lower it here, and yet raise it at room temperature, by bringing the Curie point nearer. No such permittivity has a check against measurements. Of the checks against measurements that bear on such cells, r²SCAN+rVV10 passed 2 and missed 2, as the members' records say. None was of a superlattice. Undoped SrTiO₃ is slightly ferroelectric here in r²SCAN+rVV10 and PBEsol, but not in the LDA, so a change that undoes this can raise its permittivity. The real crystal isn't polar even when cold, because of its ions' quantum motion, which is left out here."}, {"for": ["1 and 3"], "about": "DFT in VASP at 0 K, in small ordered cells, from structures that the learned potential PET-MAD proposed. Each functional has its own relaxations. A ferroelectric cell's permittivity is that of one frozen domain. So a dopant or strain that makes it more polar can lower it here, and yet raise it at room temperature, by bringing the Curie point nearer. No such permittivity has a check against measurements. Of the checks against measurements that bear on such cells, r²SCAN+rVV10 passed 2 and missed none, as the members' records say. None was of a superlattice. Undoped SrTiO₃ is slightly ferroelectric here in r²SCAN+rVV10 and PBEsol, but not in the LDA, so a change that undoes this can raise its permittivity. The real crystal isn't polar even when cold, because of its ions' quantum motion, which is left out here."}], "members": [{"member": "3 and 1", "note": "By formal charges, its ions' shifts give a polarisation in µC/cm² of 13 in r²SCAN+rVV10, 15.6 in PBEsol and 3.4 in the LDA. Its own record lists a doubt.", "r²SCAN+rVV10": 13.0, "PBEsol": 11.6, "LDA": 11.4}, {"member": "1 and 1", "note": "By formal charges, its ions' shifts give a polarisation in µC/cm² of 12.3 in r²SCAN+rVV10, 14.9 in PBEsol and 11.6 in the LDA. Its own record lists a doubt.", "r²SCAN+rVV10": 23.1, "PBEsol": 20.3, "LDA": 21.3}, {"member": "2 and 2", "note": "By formal charges, its ions' shifts give a polarisation in µC/cm² of 12.5 in r²SCAN+rVV10, 13.7 in PBEsol and 11.7 in the LDA. Its own record lists a doubt.", "r²SCAN+rVV10": 23.7, "PBEsol": 21.0, "LDA": 21.8}, {"member": "1 and 3", "note": "By formal charges, its ions' shifts give a polarisation in µC/cm² of 7.1 in r²SCAN+rVV10, 7.5 in PBEsol and 6.8 in the LDA. Its own record lists a doubt.", "r²SCAN+rVV10": 29.4, "PBEsol": 25.1, "LDA": 26.5}], "agreement": {"margin": 0.4, "all methods": {"on_each_member's_sign": {"agree": 4, "disagree": 0}, "on_each_pair's_order": {"agree": 6, "disagree": 0}}, "PBEsol against r²SCAN+rVV10": {"on_each_member's_sign": {"agree": 4, "disagree": 0}, "on_each_pair's_order": {"agree": 6, "disagree": 0}, "mean_difference": -2.8, "mean_absolute_difference_as_percent_of_the_mean_size": 12.6, "mean_absolute_difference_in_changes_between_members_as_percent_of_their_mean_size": 17.7}, "LDA against r²SCAN+rVV10": {"on_each_member's_sign": {"agree": 4, "disagree": 0}, "on_each_pair's_order": {"agree": 6, "disagree": 0}, "mean_difference": -2.05, "mean_absolute_difference_as_percent_of_the_mean_size": 9.2, "mean_absolute_difference_in_changes_between_members_as_percent_of_their_mean_size": 8.0}}}, {"quantity": "the permittivity between fields of ±1 MV/cm normal to the layers", "methods_and_checks": [{"for": ["3 and 1", "1 and 1", "2 and 2"], "about": "DFT in VASP at 0 K, in small ordered cells, from structures that the learned potential PET-MAD proposed. Each functional has its own relaxations. Of the checks against measurements that bear on such cells, r²SCAN+rVV10 passed none and missed 1, as the members' records say. None was of a superlattice."}, {"for": ["1 and 3"], "about": "DFT in VASP at 0 K, in small ordered cells, from structures that the learned potential PET-MAD proposed. Each functional has its own relaxations. For such cells it has no check against measurements."}], "members": [{"member": "3 and 1", "note": "Its own record lists a doubt.", "r²SCAN+rVV10": 75.8, "PBEsol": 84.4, "LDA": 85.5}, {"member": "1 and 1", "note": "Its own record lists a doubt.", "r²SCAN+rVV10": 43.1, "PBEsol": 48.9, "LDA": 46.9}, {"member": "2 and 2", "note": "Its own record lists a doubt.", "r²SCAN+rVV10": 42.0, "PBEsol": 47.1, "LDA": 45.7}, {"member": "1 and 3", "note": "Its own record lists a doubt.", "r²SCAN+rVV10": 33.9, "PBEsol": 39.7, "LDA": 37.7}], "agreement": {"margin": 2.3, "all methods": {"on_each_member's_sign": {"agree": 4, "disagree": 0}, "on_each_pair's_order": {"agree": 5, "disagree": 0, "too_close_to_tell": 1}}, "PBEsol against r²SCAN+rVV10": {"on_each_member's_sign": {"agree": 4, "disagree": 0}, "on_each_pair's_order": {"agree": 5, "disagree": 0, "too_close_to_tell": 1}, "mean_difference": 6.33, "mean_absolute_difference_as_percent_of_the_mean_size": 13.0, "mean_absolute_difference_in_changes_between_members_as_percent_of_their_mean_size": 8.3}, "LDA against r²SCAN+rVV10": {"on_each_member's_sign": {"agree": 4, "disagree": 0}, "on_each_pair's_order": {"agree": 5, "disagree": 0, "too_close_to_tell": 1}, "mean_difference": 5.25, "mean_absolute_difference_as_percent_of_the_mean_size": 10.8, "mean_absolute_difference_in_changes_between_members_as_percent_of_their_mean_size": 14.2}}}]}